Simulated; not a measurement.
{"formula": "NH4V(NH3)O(PO4)", "space_group": "P2_1", "property": "refractive index and optical absorption", "method": {"name": "r²SCAN+U+rVV10 by independent particles, moved to HSE06's gap, without excitons, local fields, phonons or spin–orbit coupling", "program": "dft", "known_error": "We have no test on magnets, and in our tests on 54 other crystals with direct gaps over 1.2 eV, it missed the refractive index measured below the gap by 3% on average."}, "notes": ["In a magnet one shift for all transitions is crude, and those within an ion's own shell, which colour many such crystals, are missing. Local fields would lower the index and the absorption most for light polarised perpendicular to its chains.", "The onsets share the error of HSE06's gap. In our tests on seven magnetic oxides of Ti or V, HSE06's gap was 0.9 to 2.2 eV wider than the measured one.", "Coordinates of k are in the reciprocal axes of the conventional cell.", "The remaining notes are on the crystal's structure and ground state.", "r²SCAN+U+rVV10 can choose the wrong magnetic order, or give one to a crystal that really has none.", "A U can give moments to a compound with one d electron that really has none, as it does the metal SrVO₃, and VO₂, whose ions really pair."], "caution": "The crystal's structure or ground state is in some doubt; see the notes after the results.", "structure": {"cell": {"a": 6.727, "b": 4.869, "c": 8.317, "beta": 90.19}, "sites": [["V", "2a", 0.1472, 0, 0.3364], ["P", "2a", 0.1293, 0.0453, 0.7242], ["O", "2a", 0.0323, 0.7182, 0.1894], ["O", "2a", 0.0782, 0.7394, 0.7258], ["O", "2a", 0.1214, 0.1679, 0.5499], ["O", "2a", 0.3282, 0.1426, 0.245], ["O", "2a", 0.3334, 0.0849, 0.7991], ["N", "2a", 0.3333, 0.5652, 0.9837], ["N", "2a", 0.3351, 0.6898, 0.4396], ["H", "2a", 0.2052, 0.5927, 0.0502], ["H", "2a", 0.2608, 0.5191, 0.4774], ["H", "2a", 0.3479, 0.7272, 0.9057], ["H", "2a", 0.3243, 0.3865, 0.9163], ["H", "2a", 0.437, 0.6328, 0.3546], ["H", "2a", 0.4134, 0.7566, 0.5371], ["H", "2a", 0.4522, 0.5568, 0.0611]], "relaxed_in": "r²SCAN+U+rVV10 (U = 1 eV on V)", "starting_structure": "a measured one from the Crystallography Open Database"}, "values": {"refractive_index_at_long_wavelengths": 1.69, "electronic_permittivity": 2.84, "refractive_index_at_589_nm": 1.71, "refractive_index_at_589_nm_by_polarisation": {"at 29° from c": 1.65, "along b": 1.69, "at 29° from a": 1.78}, "birefringence_at_long_wavelengths": 0.121, "birefringence_at_589_nm": 0.13, "abbe_number": 50, "onset_of_direct_absorption_at_1_per_μm_eV": 4.29, "onset_above_band_gap_eV": 0.06, "onset_of_direct_absorption_at_10_per_μm_eV": 6.02, "direct_absorption_at_589_nm_per_μm": 0, "efficiency_of_an_ideal_solar_cell_0.5_μm_thick_by_direct_absorption_percent": 0.0}, "ground_state": {"method": "r²SCAN+U+rVV10", "program": "dft", "energy_above_hull_meV_per_atom": 0, "magnetic_order": "ferromagnetic", "kind_of_order_is_decided_in_this_method": false}, "notes_on_the_results": {"notes": ["Every transition is moved up by 1.68 eV, which makes the least direct gap 4.24 eV, as in HSE06. The band gap in HSE06 is 4.22 eV, and without phonons nothing is absorbed between the two.", "The transition across r²SCAN+U+rVV10's least direct gap, at a point near k = (0, 0.23, 0.5), is forbidden or nearly so: its Kane energy 2|p|²/m is under 0.01 eV. No transition at that point up to 3.0 eV higher has a mean Kane energy of 1 eV.", "The polarisations' onsets lie close together: their spread, from where one reaches 1 per μm to where all do, is 0.08 eV.", "Up to 11 eV, the mean ε₂, smoothed, has 5 peaks, of which the lowest in energy and the most prominent are 0.43 at 6.1 eV, 3.2 at 8.0 eV, 2.9 at 8.5 eV and 2.4 at 9.2 eV.", "The remaining notes are on the crystal's structure and ground state.", "The magnetic order is undecided, since the lowest states are too close to rank with confidence."]}, "run_times": {"this_property": ["HSE06 single point with band energies (32 atoms, 45 k-points, bands at 9 k-points, spin-polarised): 88 s on 16 vCPUs (AMD EPYC).", "r²SCAN+U+rVV10 single point with independent-particle optics, 2 runs (32 atoms, 168 k-points, spin-polarised): 77 s (1 k-point for the optics, 54 empty bands) and 13 min (82 empty bands) on 16 vCPUs (AMD EPYC).", "Together these used 4.2 vCPU-hours."]}}